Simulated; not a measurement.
{"formula": "Rb2Cu2TiS4", "space_group": "P4_2/mcm", "property": "relaxed structure and ground state", "method": {"name": "rVV10", "program": "VASP 6.6.1", "in_general": "The crystal is relaxed with density functional theory in VASP, a plane-wave PAW code, using rVV10, a nonlocal van der Waals functional, with spin. DFT starts from a learned potential's guess (PET-MAD or PET-OMat) where that lies near the starting structure, and from the starting structure too where the guess goes far. A few collinear magnetic orders are tried wherever a moment survives, and the relaxation keeps the starting symmetry unless such an order lowers it. All this is at 0 K, for perfectly ordered crystals, without zero-point energy, spin–orbit coupling or a Hubbard U. VASP gives the energies, forces and stresses, and our own optimiser moves the atoms and the cell, with the stress corrected for the finite cutoff."}, "values": {"volume_Å3_per_atom": 23.24, "density_g_per_cm3": 3.76, "formation_energy_eV_per_atom": -1.123, "band_gap_eV": 1.58, "least_direct_gap_eV": 1.8, "magnetic_order": "none"}, "structure": {"cell": {"a": 5.627, "c": 13.212}, "sites": [["Rb", "4i", 0.2631, 0.2631, 0], ["Cu", "4e", 0, 0.5, 0.25], ["Ti", "2b", 0, 0, 0.25], ["S", "8o", 0.2382, 0.2382, 0.3485]], "relaxed_in": "rVV10", "starting_structure": "a measured one from the Crystallography Open Database", "before_relaxation": {"space_group": "P4_2/mcm", "cell": {"a": 5.605, "c": 13.154}, "sites": [["Rb", "4i", 0.2631, 0.2631, 0], ["Cu", "4e", 0, 0.5, 0.25], ["Ti", "2b", 0, 0, 0.25], ["S", "8o", 0.2368, 0.2368, 0.348]]}}, "measured": ["Measured at 153 K: a = 5.605 Å and c = 13.154 Å (Huang and Ibers, Inorganic Chemistry, 2001; COD 4319681). The relaxed volume is 1.2% larger. In the measured cell, the relaxed fractional coordinates put every atom within 0.02 Å of its measured place."], "notes_on_the_results": {"notes": ["Relaxed Rb₂Cu₂TiS₄: space group P4_2/mcm, 18 atoms in the primitive cell, 23.24 Å³ per atom, 3.76 g/cm³", "Neighbours: Rb has 8 S (4 at 3.45 and 4 at 3.46 Å) [RbS₈ cube]. Cu has 4 S at 2.38 Å and 2 Ti at 2.81 Å [CuS₄ tetrahedron, angles 103 to 114°]. Ti has 4 S at 2.30 Å and 4 Cu at 2.81 Å [TiS₄ tetrahedron]. S has 1 Ti at 2.30 Å, 2 Cu at 2.38 Å and 4 Rb (2 at 3.45 and 2 at 3.46 Å). The shortest Rb–Rb distance is 3.77 Å, Rb–Cu 3.86 Å, Rb–Ti 3.91 Å and Cu–Cu 3.98 Å.", "Formation energy: −1.123 eV per atom, from bcc Rb (space group Im-3m), fcc Cu (space group Fm-3m), hcp Ti (space group P6_3/mmc) and orthorhombic S₈ (space group Fddd).", "Magnetism: no moments survive from a start with parallel spins.", "Band gap (rVV10): 1.58 eV, indirect, from M to Γ. The least direct gap is 1.80 eV, at X."]}, "run_times": {"this_calculation": ["VASP, rVV10 single point, 2 runs (18 atoms): 57 s (16 k-points, spin-polarised, light settings) and 91 s (64 k-points) on 32 vCPUs (AMD EPYC).", "The learned potential PET-OMat, finite-difference Hessian to precondition DFT's relaxation (18 atoms): 8 s on 4 vCPUs (Intel Xeon).", "VASP, rVV10 relaxation (18 atoms, 16 k-points, 4 steps): 3.2 min on 32 vCPUs (AMD EPYC).", "VASP, rVV10 single point with band energies (18 atoms, 32 k-points, bands at 34 k-points): 2.4 min on 32 vCPUs (AMD EPYC).", "Together these used 4.3 vCPU-hours."]}}